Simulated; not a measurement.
{"formula": "NiFe2O4", "space_group": "Imma", "property": "the electronic and static permittivities, Born charges and optical vibrations at Γ", "method": {"name": "the dielectric response, starting from the crystal as relaxed in r²SCANh", "program": "our DFT code", "run_in": "PBEsol+U", "as_run": ["Perturbation theory here doesn't take r²SCANh with spin, so the crystal was relaxed again in PBEsol+U, with a U of 3.5 eV on Fe and 6.2 eV on Ni. Its cell is then 1.1% larger, and its gap on the k-mesh is 1.11 eV."], "in_general": "Perturbation theory gives the electronic permittivity and Born charges, without dispersion corrections. Where it can't take the ground state's functional, the crystal is relaxed in another. Harmonic vibrations give the ions' part. Against measurements, r²SCAN's electronic permittivity was typically 5% off (HSE06's 2%), at worst 31% high or 66% low, and the top frequency 3%. Across 120 crystals, r²SCAN's static permittivity was typically 4% off below 20, and 21% above. Our DFT code gives the electrons' response and force constants. A repeat uses VASP. Our own scripts take slopes where VASP gives only forces or Berry phases, impose symmetry and sum rules, find the modes, and apply Gonze and Lee's formulas.", "caveats": ["In our tests on other crystals, without a U, PBEsol's electronic permittivity was typically 10% above measurement, and more at narrow gaps.", "The real crystal is a cubic inverse spinel, with Ni and Fe mixed on the octahedral sites. This is an ordered model of it, in Imma, whose a and b axes lie at 45° to the cube's."]}, "notes": ["Our DFT code calculated the response to a field and the vibrations at Γ by perturbation theory in PBEsol+U, for the relaxed crystal, in its magnetic order."], "structure": {"cell": {"a": 5.895, "b": 5.878, "c": 8.275}, "sites": [["Ni", "4a", 0, 0, 0], ["Fe", "4c", 0.25, 0.25, 0.25], ["Fe", "4e", 0, 0.25, 0.6214], ["O", "8h", 0, 0.0143, 0.2484], ["O", "8i", 0.2411, 0.25, 0.0091]], "relaxed_in": "r²SCANh", "starting_structure": "a calculated one from the Materials Project"}, "values": {"electronic_permittivity": 6.88, "static_permittivity": 15.6, "refractive_index": 2.623, "birefringence": 0.05, "lowest_optical_vibration_at_Γ_in_cm⁻¹": 139, "highest_vibration_at_Γ_without_the_longitudinal_shift_in_cm⁻¹": 677, "highest_vibration_at_Γ_with_the_longitudinal_shift_in_cm⁻¹": 677}, "notes_on_the_results": {"notes": ["Perturbation theory here doesn't take r²SCANh with spin, so the crystal was relaxed again in PBEsol+U, with a U of 3.5 eV on Fe and 6.2 eV on Ni. Its cell is then 1.1% larger, and its gap on the k-mesh is 1.11 eV. In our tests on other crystals, without a U, PBEsol's electronic permittivity was typically 10% above measurement, and more at narrow gaps.", "Electronic permittivity ε∞, with the ions held: 6.94 along a, 6.72 along b and 6.99 along c, with a mean of 6.88. Well below the gap and above the vibrations, the mean gives a refractive index of 2.623, and the birefringence is 0.050.", "Born charges in e, as means over directions: Ni +2.00 (principal values +1.61, +2.17 and +2.21), Fe1 +3.85 (principal values +3.32, +3.88 and +4.35), Fe2 +3.26, O1 −2.36 (principal values −3.24, −2.17 and −1.67), O2 −2.19 (principal values −3.20, −1.87 and −1.50).", "Static permittivity, with the ions free and the cell held: 18.2 along a, 13.8 along b and 15.0 along c, with a mean of 15.6. Of the 8.76 that the ions add to the mean, 1.86 comes from the vibration at 321 cm⁻¹ (kinetic energy 54% O, 30% Ni and 16% Fe), 1.10 from that at 363 cm⁻¹ (72% O and 18% Ni) and 1.00 from that at 358 cm⁻¹ (47% O, 33% Ni and 20% Fe). The lowest vibration that adds 0.1 or more is at 142 cm⁻¹ (67% Fe and 24% Ni), and adds 0.36. The polar vibrations' mean frequency, weighted by what each adds and taken over inverse squares, is 299 cm⁻¹.", "Optical vibrations at Γ, without the longitudinal shift, run from 139 to 677 cm⁻¹, and number 39. The lowest one's kinetic energy is 71% Fe and 21% Ni, and the highest one's 100% O. With the field that a long polar wave brings, the polar vibrations reach 675 cm⁻¹ at most, so the highest frequency is still the 677 of one that isn't polar."]}, "run_times": {"this_calculation": ["Our DFT code, PBEsol+U single point, 2 runs (14 atoms, spin-polarised): 13 s (4×4×4 k-mesh) and 38 s (300 k-points) on 4 vCPUs (AMD EPYC).", "Our DFT code, PBEsol+U relaxation (14 atoms, 4×4×4 k-mesh, spin-polarised, 4 steps): 38 s on 4 vCPUs (AMD EPYC).", "Our DFT code, PBEsol+U single point with band energies (14 atoms, 300 k-points, bands at 93 k-points, spin-polarised): 12 s on 16 vCPUs (AMD EPYC).", "Our DFT code, PBEsol+U single point with band energies (14 atoms, 300 k-points, bands at 4 k-points, spin-polarised): 31 s on 4 vCPUs (AMD EPYC).", "Our DFT code, PBEsol+U DFPT Γ-point phonons, permittivity and Born charges with their ground state (14 atoms, 5×5×5 k-mesh, 6×6×6 k-mesh for the field's response in a reduced basis, spin-polarised): 4.1 min on 16 vCPUs (AMD EPYC).", "Together these used 77 vCPU-minutes."]}}